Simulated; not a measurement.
{"material": "monolayer MoTe₂ on Nb(110)", "family": "contacts to monolayer semiconductors", "design": {"channel": "MoTe2", "contact": "Nb", "face": null}, "system": "monolayer MoTe₂ on Nb(110)", "channel": "MoTe₂", "contact": "Nb", "contact_structure": "bcc", "contact_face": "(110)", "method": "One unstrained sheet on a slab of the contact, relaxed in r²SCAN+rVV10 by our DFT code, with 0.1 eV of Gaussian smearing, from a structure that the learned potential PET-MAD had chosen and relaxed. The free sheet's HSE06 band edges, with spin–orbit shifts from r²SCAN in VASP, are placed by the electrostatic potential at the sheet's innermost atoms. The values are the cells' weighted mean.", "check_against_measurements": {"summary": "Against published spectra of 18 monolayers on clean conductors (such as those of Bruix et al.), hole barriers were 0.20 eV off (root mean square, and 0.64 at worst), and the change from one channel to another 0.13 eV off, while three monolayer transistors' electron barriers (Xing et al. and Liu et al.) were 0.16 to 0.63 eV under the calculated ones. The change from one contact to another is much less sure: in those spectra it was 0.23 eV off, no better than predicting no change (0.20), and in devices, mostly of thicker flakes that were calculated as one sheet, it was 0.34 eV off against 0.42, a gain that rests on one laboratory's series, with only 5 of 14 large calculated changes measured at half their size or more. One more measured contact gave no result, as its relaxation didn't settle. A later comparison, with one spectrum each of MoSSe, WSSe, PtTe₂, phosphorene, arsenene and PbI₂ (such as that of Sakano et al.), was worse: their hole barriers were 0.38 eV off (0.73 for phosphorene), and a change of channel 0.41 eV, against 0.73 for predicting none. Beyond those, only the dichalcogenides of Mo and W, PtSe₂, InSe and GaSe were compared. The other properties, the metallic compounds and most of the other contacts weren't.", "properties": {"electron barrier": {"bar": "missed, with an error of 0.23 eV in a change of contact in spectra, against 0.20 for predicting no change, though it met the bar in devices and, over all the spectra, for a change of channel", "least_change_taken_as_resolved": "0.45 eV"}, "hole barrier": {"bar": "missed, with an error of 0.23 eV in a change of contact in spectra, against 0.20 for predicting no change, though it met the bar in devices and, over all the spectra, for a change of channel", "least_change_taken_as_resolved": "0.45 eV"}}, "failed": {"a barrier's change between two contacts, against spectra": "an error in a change of 0.23 eV, against a bar of 0.40 and 0.20 for predicting no change, though it beat that against devices"}}, "limits": "This is an ideal, clean and static contact to an undoped sheet, unlike a metal that is evaporated straight onto one. The free sheet's edges are moved rigidly, which leaves out the contact's screening of the gap and the mixing of their states. Barriers read from transistors can be far lower. Only pure Fe, Co and Ni have spin, and no charge density wave is looked for, though a contact's free top layer can relax into one. The sheet can shift one thin slab's work function by up to about 0.3 eV.", "caution": "Some of these results are doubtful; see the notes after them.", "definitions": "The electron barrier is the sheet's conduction edge less the Fermi level, and the hole barrier the Fermi level less its valence edge. The spacing is between the two facing planes of atoms. The work of separation parts the two without letting either relax.", "free_sheet": {"structure": "2H", "lattice_A": [3.539, 3.539], "ionisation_energy_eV": 5.079, "electron_affinity_eV": 3.703}, "values": {"electron_barrier_eV": 0.631, "hole_barrier_eV": 0.745, "work_function_of_slab_underside_eV": 4.669, "vacuum_level_change_on_adding_sheet_eV": -0.408, "rigid_work_of_separation_J_per_m2": 1.533, "spacing_between_outer_planes_A": 2.61}, "cells": [{"contact_thickness": "4 planes", "contact_strains": [0.0162, -0.0186], "area_A2": 130.14, "weight": 0.5, "values": {"electron_barrier_eV": 0.629, "hole_barrier_eV": 0.747, "work_function_of_slab_underside_eV": 4.666, "vacuum_level_change_on_adding_sheet_eV": -0.407, "rigid_work_of_separation_J_per_m2": 1.52, "spacing_between_outer_planes_A": 2.614}, "largest_force_eV_per_A": 0.029, "structure_from_learned_potential": {"cell_A": [[-10.616, 0.0, 0.0], [3.539, -12.259, 0.0], [0.0, 0.0, 27.258]], "symbols": ["Mo", "Te", "Te", "Mo", "Te", "Te", "Mo", "Te", "Te", "Mo", "Te", "Te", "Mo", "Te", "Te", "Mo", "Te", "Te", "Mo", "Te", "Te", "Mo", "Te", "Te", "Mo", "Te", "Te", "Mo", "Te", "Te", "Mo", "Te", "Te", "Mo", "Te", "Te", "Nb", "Nb", "Nb", "Nb", "Nb", "Nb", "Nb", "Nb", "Nb", "Nb", "Nb", "Nb", "Nb", "Nb", "Nb", "Nb", "Nb", "Nb", "Nb", "Nb", "Nb", "Nb", "Nb", "Nb", "Nb", "Nb", "Nb", "Nb", "Nb", "Nb", "Nb", "Nb", "Nb", "Nb", "Nb", "Nb", "Nb", "Nb", "Nb", "Nb", "Nb", "Nb", "Nb", "Nb", "Nb", "Nb", "Nb", "Nb", "Nb", "Nb", "Nb", "Nb", "Nb", "Nb", "Nb", "Nb", "Nb", "Nb", "Nb", "Nb", "Nb", "Nb", "Nb", "Nb", "Nb", "Nb", "Nb", "Nb"], "positions_A": [[-4.97, -10.774, 18.369], [-5.084, -8.743, 20.126], [-5.122, -8.751, 16.505], [-6.898, -7.697, 18.37], [-6.809, -5.714, 20.19], [-6.871, -5.66, 16.394], [-8.446, -4.589, 18.39], [-8.589, -2.654, 20.241], [-8.65, -2.649, 16.424], [-1.556, -10.851, 18.352], [-1.555, -8.834, 20.167], [-1.491, -8.823, 16.464], [-3.267, -7.779, 18.35], [-3.334, -5.768, 20.167], [-3.308, -5.81, 16.377], [-5.069, -4.879, 18.311], [-5.098, -2.666, 19.984], [-5.072, -2.601, 16.719], [-7.049, -1.53, 18.345], [-6.842, 0.421, 20.171], [-6.892, 0.449, 16.348], [1.889, -10.761, 18.453], [2.038, -8.759, 20.246], [2.035, -8.832, 16.519], [0.257, -7.944, 18.404], [0.243, -5.723, 20.053], [0.253, -5.731, 16.798], [-1.699, -4.636, 18.386], [-1.539, -2.702, 20.258], [-1.531, -2.736, 16.461], [-3.12, -1.578, 18.387], [-3.351, 0.406, 20.211], [-3.278, 0.405, 16.546], [0.224, -1.865, 18.403], [0.251, 0.354, 20.085], [0.193, 0.358, 16.784], [-7.302, -9.385, 13.987], [-7.539, -6.541, 13.852], [-7.724, -3.661, 13.924], [-7.939, -0.779, 13.952], [-4.569, -10.132, 13.984], [-4.79, -7.246, 14.015], [-5.019, -4.34, 14.182], [-5.217, -1.498, 14.006], [-1.831, -10.788, 14.088], [-2.096, -7.889, 13.895], [-2.245, -4.982, 13.911], [-2.517, -2.146, 13.893], [0.834, -11.532, 13.872], [0.605, -8.635, 14.006], [0.398, -5.758, 13.984], [0.194, -2.865, 14.014], [0.008, 0.042, 13.987], [2.082, -10.456, 11.64], [1.874, -7.572, 11.64], [-8.951, -4.687, 11.64], [-9.159, -1.803, 11.64], [-5.829, -11.177, 11.64], [-6.037, -8.293, 11.64], [-6.245, -5.408, 11.64], [-6.453, -2.524, 11.64], [-3.122, -11.898, 11.64], [-3.331, -9.014, 11.64], [-3.539, -6.129, 11.64], [-3.747, -3.245, 11.64], [-3.955, -0.361, 11.64], [-0.624, -9.735, 11.64], [-0.833, -6.85, 11.64], [-1.041, -3.966, 11.64], [-1.249, -1.082, 11.64], [0.833, -11.538, 9.251], [0.624, -8.653, 9.251], [0.416, -5.769, 9.251], [0.208, -2.884, 9.251], [-10.616, 0.0, 9.251], [-7.286, -9.374, 9.251], [-7.494, -6.49, 9.251], [-7.702, -3.606, 9.251], [-7.91, -0.721, 9.251], [-4.58, -10.095, 9.251], [-4.788, -7.211, 9.251], [-4.996, -4.327, 9.251], [-5.204, -1.442, 9.251], [-1.874, -10.816, 9.251], [-2.082, -7.932, 9.251], [-2.29, -5.048, 9.251], [-2.498, -2.163, 9.251], [-3.955, -0.361, 7.0], [-0.624, -9.735, 7.0], [-0.833, -6.85, 7.0], [-1.041, -3.966, 7.0], [-1.249, -1.082, 7.0], [2.082, -10.456, 7.0], [1.874, -7.572, 7.0], [-8.951, -4.687, 7.0], [-9.159, -1.803, 7.0], [-5.829, -11.177, 7.0], [-6.037, -8.293, 7.0], [-6.245, -5.408, 7.0], [-6.453, -2.524, 7.0], [-3.122, -11.898, 7.0], [-3.331, -9.014, 7.0], [-3.539, -6.129, 7.0], [-3.747, -3.245, 7.0]]}, "structure_after_dft": {"cell_A": [[-10.616, 0.0, 0.0], [3.539, -12.259, 0.0], [0.0, 0.0, 27.258]], "symbols": ["Mo", "Te", "Te", "Mo", "Te", "Te", "Mo", "Te", "Te", "Mo", "Te", "Te", "Mo", "Te", "Te", "Mo", "Te", "Te", "Mo", "Te", "Te", "Mo", "Te", "Te", "Mo", "Te", "Te", "Mo", "Te", "Te", "Mo", "Te", "Te", "Mo", "Te", "Te", "Nb", "Nb", "Nb", "Nb", "Nb", "Nb", "Nb", "Nb", "Nb", "Nb", "Nb", "Nb", "Nb", "Nb", "Nb", "Nb", "Nb", "Nb", "Nb", "Nb", "Nb", "Nb", "Nb", "Nb", "Nb", "Nb", "Nb", "Nb", "Nb", "Nb", "Nb", "Nb", "Nb", "Nb", "Nb", "Nb", "Nb", "Nb", "Nb", "Nb", "Nb", "Nb", "Nb", "Nb", "Nb", "Nb", "Nb", "Nb", "Nb", "Nb", "Nb", "Nb", "Nb", "Nb", "Nb", "Nb", "Nb", "Nb", "Nb", "Nb", "Nb", "Nb", "Nb", "Nb", "Nb", "Nb", "Nb", "Nb"], "positions_A": [[-5.102, -10.804, 18.37], [-5.11, -8.757, 20.145], [-5.15, -8.749, 16.514], [-6.909, -7.733, 18.385], [-6.861, -5.689, 20.163], [-6.952, -5.676, 16.524], [-8.65, -4.652, 18.429], [-8.624, -2.61, 20.19], [-8.656, -2.641, 16.502], [-1.612, -10.806, 18.326], [-1.585, -8.766, 20.131], [-1.542, -8.739, 16.548], [-3.352, -7.743, 18.353], [-3.388, -5.699, 20.13], [-3.381, -5.722, 16.456], [-5.138, -4.674, 18.313], [-5.126, -2.627, 20.111], [-5.102, -2.572, 16.553], [-6.908, -1.572, 18.354], [-6.881, 0.445, 20.15], [-6.933, 0.448, 16.393], [1.958, -10.772, 18.449], [1.986, -8.743, 20.229], [1.985, -8.798, 16.548], [0.244, -7.754, 18.396], [0.174, -5.696, 20.178], [0.209, -5.683, 16.643], [-1.611, -4.666, 18.383], [-1.566, -2.647, 20.195], [-1.551, -2.66, 16.548], [-3.294, -1.609, 18.387], [-3.387, 0.443, 20.167], [-3.301, 0.451, 16.601], [0.204, -1.647, 18.395], [0.218, 0.417, 20.177], [0.163, 0.426, 16.637], [-7.304, -9.348, 13.922], [-7.485, -6.438, 13.873], [-7.731, -3.59, 13.919], [-7.953, -0.738, 13.946], [-4.578, -10.097, 13.948], [-4.777, -7.224, 13.956], [-4.99, -4.345, 14.041], [-5.22, -1.48, 13.896], [-1.841, -10.824, 14.041], [-2.048, -7.968, 13.89], [-2.258, -5.066, 13.92], [-2.48, -2.174, 13.906], [0.818, -11.574, 13.869], [0.648, -8.637, 13.928], [0.414, -5.76, 13.866], [0.184, -2.871, 13.935], [0.007, 0.058, 13.868], [2.082, -10.456, 11.636], [1.874, -7.572, 11.636], [-8.951, -4.687, 11.636], [-9.159, -1.803, 11.636], [-5.829, -11.177, 11.636], [-6.037, -8.293, 11.636], [-6.245, -5.408, 11.636], [-6.453, -2.524, 11.636], [-3.122, -11.898, 11.636], [-3.331, -9.014, 11.636], [-3.539, -6.129, 11.636], [-3.747, -3.245, 11.636], [-3.955, -0.361, 11.636], [-0.624, -9.735, 11.636], [-0.833, -6.85, 11.636], [-1.041, -3.966, 11.636], [-1.249, -1.082, 11.636], [0.833, -11.538, 9.282], [0.624, -8.653, 9.282], [0.416, -5.769, 9.282], [0.208, -2.884, 9.282], [-10.616, 0.0, 9.282], [-7.286, -9.374, 9.282], [-7.494, -6.49, 9.282], [-7.702, -3.606, 9.282], [-7.91, -0.721, 9.282], [-4.58, -10.095, 9.282], [-4.788, -7.211, 9.282], [-4.996, -4.327, 9.282], [-5.204, -1.442, 9.282], [-1.874, -10.816, 9.282], [-2.082, -7.932, 9.282], [-2.29, -5.048, 9.282], [-2.498, -2.163, 9.282], [-3.955, -0.361, 7.051], [-0.624, -9.735, 7.051], [-0.833, -6.85, 7.051], [-1.041, -3.966, 7.051], [-1.249, -1.082, 7.051], [2.082, -10.456, 7.051], [1.874, -7.572, 7.051], [-8.951, -4.687, 7.051], [-9.159, -1.803, 7.051], [-5.829, -11.177, 7.051], [-6.037, -8.293, 7.051], [-6.245, -5.408, 7.051], [-6.453, -2.524, 7.051], [-3.122, -11.898, 7.051], [-3.331, -9.014, 7.051], [-3.539, -6.129, 7.051], [-3.747, -3.245, 7.051]]}}, {"contact_thickness": "5 planes", "contact_strains": [0.0162, -0.0186], "area_A2": 130.14, "weight": 0.5, "values": {"electron_barrier_eV": 0.633, "hole_barrier_eV": 0.743, "work_function_of_slab_underside_eV": 4.673, "vacuum_level_change_on_adding_sheet_eV": -0.409, "rigid_work_of_separation_J_per_m2": 1.546, "spacing_between_outer_planes_A": 2.607}, "largest_force_eV_per_A": 0.03, "structure_from_learned_potential": {"cell_A": [[-10.616, 0.0, 0.0], [3.539, -12.259, 0.0], [0.0, 0.0, 29.609]], "symbols": ["Mo", "Te", "Te", "Mo", "Te", "Te", "Mo", "Te", "Te", "Mo", "Te", "Te", "Mo", "Te", "Te", "Mo", "Te", "Te", "Mo", "Te", "Te", "Mo", "Te", "Te", "Mo", "Te", "Te", "Mo", "Te", "Te", "Mo", "Te", "Te", "Mo", "Te", "Te", "Nb", "Nb", "Nb", "Nb", "Nb", "Nb", "Nb", "Nb", "Nb", "Nb", "Nb", "Nb", "Nb", "Nb", "Nb", "Nb", "Nb", "Nb", "Nb", "Nb", "Nb", "Nb", "Nb", "Nb", "Nb", "Nb", "Nb", "Nb", "Nb", "Nb", "Nb", "Nb", "Nb", "Nb", "Nb", "Nb", "Nb", "Nb", "Nb", "Nb", "Nb", "Nb", "Nb", "Nb", "Nb", "Nb", "Nb", "Nb", "Nb", "Nb", "Nb", "Nb", "Nb", "Nb", "Nb", "Nb", "Nb", "Nb", "Nb", "Nb", "Nb", "Nb", "Nb", "Nb", "Nb", "Nb", "Nb", "Nb", "Nb", "Nb", "Nb", "Nb", "Nb", "Nb", "Nb", "Nb", "Nb", "Nb", "Nb", "Nb", "Nb", "Nb", "Nb", "Nb", "Nb"], "positions_A": [[-4.973, -10.773, 20.721], [-5.089, -8.742, 22.478], [-5.125, -8.75, 18.858], [-6.903, -7.696, 20.72], [-6.813, -5.713, 22.542], [-6.874, -5.66, 18.746], [-8.448, -4.588, 20.741], [-8.593, -2.653, 22.593], [-8.654, -2.648, 18.775], [-1.56, -10.849, 20.704], [-1.559, -8.833, 22.52], [-1.496, -8.821, 18.818], [-3.271, -7.778, 20.702], [-3.338, -5.767, 22.52], [-3.311, -5.807, 18.731], [-5.073, -4.88, 20.664], [-5.102, -2.664, 22.336], [-5.076, -2.601, 19.074], [-7.054, -1.528, 20.697], [-6.846, 0.423, 22.523], [-6.895, 0.45, 18.702], [1.884, -10.759, 20.804], [2.034, -8.758, 22.598], [2.031, -8.83, 18.87], [0.253, -7.943, 20.756], [0.24, -5.722, 22.403], [0.249, -5.729, 19.151], [-1.704, -4.634, 20.738], [-1.543, -2.7, 22.609], [-1.536, -2.734, 18.814], [-3.123, -1.576, 20.74], [-3.354, 0.408, 22.563], [-3.283, 0.407, 18.897], [0.22, -1.865, 20.754], [0.247, 0.355, 22.435], [0.189, 0.359, 19.137], [-7.304, -9.387, 16.335], [-7.541, -6.543, 16.2], [-7.725, -3.663, 16.271], [-7.94, -0.779, 16.298], [-4.571, -10.133, 16.333], [-4.792, -7.247, 16.364], [-5.021, -4.342, 16.532], [-5.219, -1.498, 16.356], [-1.834, -10.791, 16.438], [-2.098, -7.892, 16.243], [-2.249, -4.985, 16.259], [-2.519, -2.148, 16.24], [0.832, -11.534, 16.219], [0.603, -8.636, 16.353], [0.395, -5.76, 16.334], [0.191, -2.867, 16.363], [0.006, 0.039, 16.336], [2.082, -10.456, 14.003], [1.874, -7.572, 14.003], [-8.951, -4.687, 14.003], [-9.159, -1.803, 14.003], [-5.829, -11.177, 14.003], [-6.037, -8.293, 14.003], [-6.245, -5.408, 14.003], [-6.453, -2.524, 14.003], [-3.122, -11.898, 14.003], [-3.331, -9.014, 14.003], [-3.539, -6.129, 14.003], [-3.747, -3.245, 14.003], [-3.955, -0.361, 14.003], [-0.624, -9.735, 14.003], [-0.833, -6.85, 14.003], [-1.041, -3.966, 14.003], [-1.249, -1.082, 14.003], [0.833, -11.538, 11.627], [0.624, -8.653, 11.627], [0.416, -5.769, 11.627], [0.208, -2.884, 11.627], [-10.616, 0.0, 11.627], [-7.286, -9.374, 11.627], [-7.494, -6.49, 11.627], [-7.702, -3.606, 11.627], [-7.91, -0.721, 11.627], [-4.58, -10.095, 11.627], [-4.788, -7.211, 11.627], [-4.996, -4.327, 11.627], [-5.204, -1.442, 11.627], [-1.874, -10.816, 11.627], [-2.082, -7.932, 11.627], [-2.29, -5.048, 11.627], [-2.498, -2.163, 11.627], [-3.955, -0.361, 9.243], [-0.624, -9.735, 9.243], [-0.833, -6.85, 9.243], [-1.041, -3.966, 9.243], [-1.249, -1.082, 9.243], [2.082, -10.456, 9.243], [1.874, -7.572, 9.243], [-8.951, -4.687, 9.243], [-9.159, -1.803, 9.243], [-5.829, -11.177, 9.243], [-6.037, -8.293, 9.243], [-6.245, -5.408, 9.243], [-6.453, -2.524, 9.243], [-3.122, -11.898, 9.243], [-3.331, -9.014, 9.243], [-3.539, -6.129, 9.243], [-3.747, -3.245, 9.243], [-5.204, -1.442, 7.0], [-1.874, -10.816, 7.0], [-2.082, -7.932, 7.0], [-2.29, -5.048, 7.0], [-2.498, -2.163, 7.0], [0.833, -11.538, 7.0], [0.624, -8.653, 7.0], [0.416, -5.769, 7.0], [0.208, -2.884, 7.0], [-10.616, 0.0, 7.0], [-7.286, -9.374, 7.0], [-7.494, -6.49, 7.0], [-7.702, -3.606, 7.0], [-7.91, -0.721, 7.0], [-4.58, -10.095, 7.0], [-4.788, -7.211, 7.0], [-4.996, -4.327, 7.0]]}, "structure_after_dft": {"cell_A": [[-10.616, 0.0, 0.0], [3.539, -12.259, 0.0], [0.0, 0.0, 29.609]], "symbols": ["Mo", "Te", "Te", "Mo", "Te", "Te", "Mo", "Te", "Te", "Mo", "Te", "Te", "Mo", "Te", "Te", "Mo", "Te", "Te", "Mo", "Te", "Te", "Mo", "Te", "Te", "Mo", "Te", "Te", "Mo", "Te", "Te", "Mo", "Te", "Te", "Mo", "Te", "Te", "Nb", "Nb", "Nb", "Nb", "Nb", "Nb", "Nb", "Nb", "Nb", "Nb", "Nb", "Nb", "Nb", "Nb", "Nb", "Nb", "Nb", "Nb", "Nb", "Nb", "Nb", "Nb", "Nb", "Nb", "Nb", "Nb", "Nb", "Nb", "Nb", "Nb", "Nb", "Nb", "Nb", "Nb", "Nb", "Nb", "Nb", "Nb", "Nb", "Nb", "Nb", "Nb", "Nb", "Nb", "Nb", "Nb", "Nb", "Nb", "Nb", "Nb", "Nb", "Nb", "Nb", "Nb", "Nb", "Nb", "Nb", "Nb", "Nb", "Nb", "Nb", "Nb", "Nb", "Nb", "Nb", "Nb", "Nb", "Nb", "Nb", "Nb", "Nb", "Nb", "Nb", "Nb", "Nb", "Nb", "Nb", "Nb", "Nb", "Nb", "Nb", "Nb", "Nb", "Nb", "Nb"], "positions_A": [[-5.101, -10.81, 20.715], [-5.103, -8.759, 22.487], [-5.149, -8.754, 18.855], [-6.906, -7.735, 20.73], [-6.853, -5.693, 22.509], [-6.944, -5.682, 18.866], [-8.643, -4.662, 20.771], [-8.617, -2.616, 22.533], [-8.65, -2.648, 18.839], [-1.606, -10.804, 20.665], [-1.577, -8.771, 22.476], [-1.533, -8.744, 18.882], [-3.338, -7.752, 20.693], [-3.38, -5.704, 22.466], [-3.374, -5.728, 18.801], [-5.136, -4.677, 20.654], [-5.117, -2.631, 22.454], [-5.099, -2.578, 18.891], [-6.899, -1.579, 20.698], [-6.873, 0.44, 22.49], [-6.931, 0.442, 18.737], [1.966, -10.781, 20.79], [1.991, -8.751, 22.571], [1.996, -8.805, 18.887], [0.249, -7.762, 20.735], [0.181, -5.705, 22.52], [0.218, -5.692, 18.984], [-1.599, -4.668, 20.723], [-1.559, -2.651, 22.538], [-1.537, -2.665, 18.888], [-3.287, -1.618, 20.724], [-3.383, 0.436, 22.505], [-3.296, 0.443, 18.941], [0.211, -1.648, 20.739], [0.224, 0.412, 22.524], [0.171, 0.421, 18.981], [-7.296, -9.345, 16.268], [-7.488, -6.453, 16.229], [-7.726, -3.592, 16.257], [-7.957, -0.736, 16.296], [-4.571, -10.099, 16.293], [-4.784, -7.22, 16.311], [-4.99, -4.341, 16.381], [-5.226, -1.47, 16.245], [-1.841, -10.827, 16.388], [-2.056, -7.961, 16.234], [-2.26, -5.063, 16.27], [-2.487, -2.177, 16.255], [0.825, -11.571, 16.212], [0.64, -8.641, 16.283], [0.419, -5.761, 16.21], [0.187, -2.868, 16.286], [0.005, 0.051, 16.219], [2.082, -10.456, 13.969], [1.874, -7.572, 13.969], [-8.951, -4.687, 13.969], [-9.159, -1.803, 13.969], [-5.829, -11.177, 13.969], [-6.037, -8.293, 13.969], [-6.245, -5.408, 13.969], [-6.453, -2.524, 13.969], [-3.122, -11.898, 13.969], [-3.331, -9.014, 13.969], [-3.539, -6.129, 13.969], [-3.747, -3.245, 13.969], [-3.955, -0.361, 13.969], [-0.624, -9.735, 13.969], [-0.833, -6.85, 13.969], [-1.041, -3.966, 13.969], [-1.249, -1.082, 13.969], [0.833, -11.538, 11.646], [0.624, -8.653, 11.646], [0.416, -5.769, 11.646], [0.208, -2.884, 11.646], [-10.616, 0.0, 11.646], [-7.286, -9.374, 11.646], [-7.494, -6.49, 11.646], [-7.702, -3.606, 11.646], [-7.91, -0.721, 11.646], [-4.58, -10.095, 11.646], [-4.788, -7.211, 11.646], [-4.996, -4.327, 11.646], [-5.204, -1.442, 11.646], [-1.874, -10.816, 11.646], [-2.082, -7.932, 11.646], [-2.29, -5.048, 11.646], [-2.498, -2.163, 11.646], [-3.955, -0.361, 9.299], [-0.624, -9.735, 9.299], [-0.833, -6.85, 9.299], [-1.041, -3.966, 9.299], [-1.249, -1.082, 9.299], [2.082, -10.456, 9.299], [1.874, -7.572, 9.299], [-8.951, -4.687, 9.299], [-9.159, -1.803, 9.299], [-5.829, -11.177, 9.299], [-6.037, -8.293, 9.299], [-6.245, -5.408, 9.299], [-6.453, -2.524, 9.299], [-3.122, -11.898, 9.299], [-3.331, -9.014, 9.299], [-3.539, -6.129, 9.299], [-3.747, -3.245, 9.299], [-5.204, -1.442, 7.062], [-1.874, -10.816, 7.062], [-2.082, -7.932, 7.062], [-2.29, -5.048, 7.062], [-2.498, -2.163, 7.062], [0.833, -11.538, 7.062], [0.624, -8.653, 7.062], [0.416, -5.769, 7.062], [0.208, -2.884, 7.062], [-10.616, 0.0, 7.062], [-7.286, -9.374, 7.062], [-7.494, -6.49, 7.062], [-7.702, -3.606, 7.062], [-7.91, -0.721, 7.062], [-4.58, -10.095, 7.062], [-4.788, -7.211, 7.062], [-4.996, -4.327, 7.062]]}}], "notes_on_the_results": {"notes": ["the sheet is chemically bound, by over 1 J/m², so mixed states may lie in its gap, and the barriers only say where the free sheet's edges would lie"]}, "run_times": ["starting structure from the learned potential PET-MAD, 2 runs (104 to 121 atoms): 52 to 68 s each on 16 vCPUs (AMD EPYC).", "r²SCAN+rVV10 relaxation in our DFT code, 2 runs (104 to 121 atoms): 372 to 721 s each on 60 vCPUs (AMD EPYC).", "r²SCAN+rVV10 single point in our DFT code, 2 runs (104 to 121 atoms): 200 to 210 s each on 60 vCPUs (AMD EPYC).", "r²SCAN+rVV10 single points on the whole and its two parts in our DFT code, 2 runs (104 to 121 atoms): 238 to 259 s each on 60 vCPUs (AMD EPYC)."]}